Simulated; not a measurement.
{"material": "amorphous Hf₅₄Zr₂₀Y₁₅Si₁₁ oxynitride with 35% N", "nominal_atomic_percent": {"Hf": 20.47, "N": 21.73, "O": 40.36, "Si": 4.17, "Y": 5.69, "Zr": 7.58}, "how_its_cells_were_made": "The learned potential PET-MAD-S 1.6 cooled 6 melts of about 100 atoms (starting temperature 4200 to 4500 K) at 93 to 99 K/ps, with its pressure corrected to DFT's, to 45% of their starting temperature, and then to 300 K in a few ps. VASP, in r²SCAN+rVV10 without spin, then relaxed each glass's atoms and volume at 0 K. Springs kept the hot anions from pairing. So fast a quench leaves more disorder than a real glass has, and the composition may really crystallise or unmix.", "cell": "Number 6 of 6. One cell's values scatter about the glass's.", "atoms_in_the_cell": {"Hf": 21, "N": 21, "O": 40, "Si": 4, "Y": 5, "Zr": 7}, "structure": {"method": "A learned potential's quench, last relaxed in r²SCAN+rVV10 by our DFT code.", "cubic_cell_side_angstrom": 10.852, "positions_angstrom": {"Hf": [[7.69, 9.77, 6.67], [4.46, 5.81, 3.49], [5.46, 1.34, 6.58], [4.23, 10.58, 1.1], [10.72, 9.4, 7.41], [7.38, 7.06, 8.9], [5.37, 2.88, 2.31], [3.96, 3.6, 9.51], [6.87, 4.08, 7.39], [6.88, 2.26, 10.37], [9.06, 10.29, 10.06], [4.33, 10.25, 4.15], [9.55, 7.75, 3.96], [2.12, 9.22, 9.66], [7.62, 3.78, 4.17], [0.45, 4.77, 3.69], [10.75, 10.39, 4.43], [1.85, 7.58, 2.51], [2.44, 0.28, 6.82], [5.61, 9.89, 8.99], [9.25, 4.36, 9.64]], "N": [[3.09, 5.29, 10.32], [5.15, 3.2, 0.28], [5.95, 5.79, 7.97], [4.21, 1.09, 2.63], [5.0, 3.0, 7.75], [3.69, 1.31, 5.36], [1.57, 8.31, 0.59], [0.26, 8.82, 3.11], [7.2, 2.15, 2.89], [7.82, 7.67, 2.86], [8.82, 9.66, 4.89], [0.29, 6.09, 1.92], [6.24, 8.48, 7.43], [5.19, 7.83, 4.33], [7.84, 3.08, 8.84], [8.75, 6.35, 10.42], [2.46, 4.58, 7.99], [6.2, 4.75, 3.03], [2.37, 0.09, 0.28], [1.98, 2.73, 9.88], [0.02, 8.17, 5.75]], "O": [[8.63, 5.51, 7.93], [8.89, 8.04, 7.44], [4.09, 5.81, 5.62], [1.88, 6.32, 4.19], [6.17, 10.66, 5.18], [3.27, 9.25, 2.48], [6.73, 0.34, 7.84], [2.94, 7.36, 9.04], [1.92, 9.17, 7.56], [1.93, 2.23, 7.2], [0.45, 0.15, 6.22], [5.57, 0.45, 10.52], [6.0, 6.72, 10.4], [3.17, 6.08, 1.89], [5.39, 7.08, 1.91], [2.84, 9.61, 5.27], [0.67, 5.92, 9.93], [4.22, 9.04, 10.35], [7.97, 3.73, 0.52], [1.04, 6.55, 7.58], [1.36, 3.38, 2.28], [1.35, 0.26, 8.81], [7.45, 9.15, 9.78], [1.49, 3.49, 4.84], [1.38, 0.5, 3.25], [6.87, 2.68, 5.76], [8.2, 0.91, 0.25], [9.75, 9.27, 0.8], [4.17, 0.01, 7.86], [10.81, 8.85, 9.4], [5.88, 9.67, 2.47], [9.92, 5.86, 4.84], [9.16, 10.56, 8.01], [7.2, 5.33, 5.6], [10.54, 3.71, 0.21], [9.51, 3.76, 3.39], [9.78, 0.46, 2.8], [10.81, 0.89, 0.08], [3.88, 3.76, 3.59], [10.68, 3.72, 8.24]], "Si": [[1.44, 1.15, 10.19], [6.18, 8.08, 2.96], [2.04, 5.96, 8.91], [1.37, 3.29, 8.29]], "Y": [[9.46, 2.37, 1.61], [7.64, 10.83, 3.26], [3.33, 3.75, 6.12], [7.25, 5.87, 1.22], [2.31, 7.58, 6.01]], "Zr": [[1.42, 4.62, 0.67], [0.67, 10.25, 1.55], [2.52, 2.12, 3.57], [10.08, 6.43, 6.79], [4.11, 6.95, 0.11], [10.44, 7.34, 0.25], [5.85, 6.77, 6.21]]}}, "density": {"method": "The volume that VASP's r²SCAN+rVV10 gave after the learned potential's quench.", "known_error": "It was 4% from the measured density (root mean square) in 45 oxide glasses and dense films.", "g_per_cm3": 7.64}, "thermal_conductivity": {"method": "Calculated by the harmonic theory of Allen and Feldman, in r²SCAN+rVV10 without spin, by our plane-wave PAW DFT code. That relaxed the cell's atoms again at its volume, to 0.003 eV/Å, and found its force constants by perturbation theory, at 500 eV and Γ. They were interpolated to 4×4×4 wavevectors, with the long-ranged forces of the Born charges. A mode's diffusivity sums its couplings to the others by the heat flux, and we gave that sum's delta function a Gaussian's standard deviation of 1.2 meV, which is four spacings of the lower half of the modes. The modes have Bose–Einstein statistics, and the structure is frozen at every temperature. Anharmonicity, the long free paths of sound waves, any electrons' heat and a film's interfaces are left out.", "known_error": "It usually reads low, and it failed its check on films. For about 55 bulk oxide glasses at room temperature, it gave a median 0.8 of the measured value, and 0.65 to 1.1 for eight in ten. About a quarter of those were measured as diffusivities, which we multiplied by our own heat capacities. For 19 oxide and nitride films the median was 0.8 too, but that range was 0.5 to 1.6, and it predicted the changes between one laboratory's films no better than assuming none. In–Zn and In–Ga–Zn oxides read 0.45 to 0.75, and no oxide of Hf or Zr could be checked. Other temperatures are nearly unchecked, and the cold values can be much lower still, as Si₃N₄'s was at 100 K.", "at_300_k_w_per_m_k": 0.788, "along_x_y_and_z_at_300_k_w_per_m_k": [0.777, 0.768, 0.82], "by_temperature_w_per_m_k": {"100 K": 0.379, "150 K": 0.529, "200 K": 0.644, "250 K": 0.728, "300 K": 0.788, "400 K": 0.864, "500 K": 0.907, "600 K": 0.932}}, "dielectric_response": {"method": "Perturbation theory in r²SCAN+rVV10 by our DFT code, on a shifted 2×2×2 mesh, with the ions' part from the harmonic modes at Γ. One soft mode can dominate that part in a cell.", "known_error": "These weren't themselves checked against measurements. In 356 oxide cells both constants were a median 2% above those of a method in VASP, whose static constant erred by about 25% against measured oxides. That one was 1.6 to 1.8 times too high for five of nine films with much La or Zr, and only 0.4 to 0.6 of the four highest measured constants, those of Nb₂O₅, SrTa₂O₆, LaLuO₃ and a bismuth borate.", "electronic_dielectric_constant": 5.17, "static_dielectric_constant": 20.7, "mean_born_charges_e": {"Hf": 4.77, "N": -3.12, "O": -2.57, "Si": 3.45, "Y": 3.89, "Zr": 4.97}}, "run_times": ["r²SCAN+rVV10 relaxation, perturbation theory with a field and Allen–Feldman sums in our DFT code (98 atoms): 652 s on 16 vCPUs (AMD EPYC)."]}